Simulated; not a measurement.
{"formula": "In4SnSe8", "space_group": "R3m", "property": "spin–orbit splittings at the band edges", "method": {"name": "r²SCAN with spin–orbit coupling", "program": "dft", "known_error": "In our tests on 11 semiconductors with no atom heavier than tellurium, r²SCAN's split-off energies were typically 5% under the measured ones (in Carrier and Wei, arXiv:cond-mat/0403409), while its gaps are usually too narrow, and its spin splittings have had only one test against measurement (Sakano et al., arXiv:1205.3005)."}, "notes": ["The bands, and so the gap, were made self-consistent with spin–orbit coupling, with no atom moved.", "Coordinates of k are in the reciprocal axes of the conventional cell."], "caution": "The crystal's structure or ground state is in some doubt; see the notes after the results.", "values": {"r²SCAN_gap_without_the_coupling_eV": 0.15, "r²SCAN_gap_with_the_coupling_eV": 0.11, "valence_top_at": "zone-boundary point k = (0, 0, 1.5)", "conduction_bottom_at": "Γ", "valence_spin_splitting_meV": 0, "valence_spin_splitting_coefficient_α_eV_Å": "under 0.05", "conduction_spin_splitting_meV": 0, "conduction_spin_splitting_coefficient_α_eV_Å": "under 0.05"}, "structure": {"cell": {"a": 7.906, "c": 19.347}, "sites": [["In", "3a", 0, 0, 0], ["In", "9b", 0.152, 0.848, 0.4665], ["Sn", "3a", 0, 0, 0.6205], ["Se", "3a", 0, 0, 0.3804], ["Se", "3a", 0, 0, 0.8664], ["Se", "9b", 0.1546, 0.8454, 0.716], ["Se", "9b", 0.1677, 0.8323, 0.2166]], "relaxed_in": "r²SCAN+rVV10", "starting_structure": "a calculated one, made by putting other elements into a structure from the Materials Project or the Crystallography Open Database and relaxing it with the learned potential PET-OMat"}, "ground_state": {"method": "r²SCAN+rVV10", "program": "dft", "energy_above_hull_meV_per_atom": 12, "magnetic_order": "none"}, "notes_on_the_results": {"notes": ["Without the coupling, neither edge is a threefold level that lies clear of the other bands, so no split-off energy is given.", "Spins at the valence edge: the band's two branches lie within 1 meV of each other. Near the zone-boundary point k = (0, 0, 1.5) they have no splitting that is linear in k, or one with a coefficient under 0.05 eV Å. The fit gives about 0.010, which is too small to be resolved here.", "Spins at the conduction edge: the band's two branches lie within 1 meV of each other. Near Γ they have no splitting that is linear in k, or one with a coefficient under 0.05 eV Å. The fit gives about 0.034, which is too small to be resolved here.", "The remaining notes are on the crystal's structure and ground state.", "In r²SCAN+rVV10, a gap as narrow as this crystal's is often half the real one, or less."]}, "run_times": {"this_property": ["r²SCAN single point, 2 runs (13 atoms): 11 s (3×3×3 k-mesh) and 42 s (5×5×5 k-mesh) on 4 vCPUs (Intel Xeon).", "r²SCAN single point with band energies, 3 runs (13 atoms, 4×4×4 k-mesh): from 12 s (bands at 3 k-points) to 2.6 min (bands at 61 k-points) on 4 vCPUs, summing to 3.1 min.", "r²SCAN+SOC single point with band energies (13 atoms, 50 k-points, with a search for the band edges over many further k-points): 62 s on 16 vCPUs (AMD EPYC).", "Together these used 32 vCPU-minutes."]}}